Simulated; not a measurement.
{"formula": "Y5NbRu6", "space_group": "Immm", "property": "optical response and colour of a metal", "method": {"name": "r²SCAN", "program": "dft", "known_error": "In our tests on 21 metals, its reflectance near 633 nm missed the measured one by 4 percentage points in the median, but by 19 to 28 in copper, TiN and AuAl₂, and in an earlier test by 38 in VN."}, "notes": ["The spectrum is that of independent particles, without local fields or spin–orbit coupling. The free electrons' damping isn't calculated, but taken as 0.1 eV. The transitions between bands are smeared by 0.1 eV, and their lifetimes, which would smooth peaks and dips, are left out.", "A reflectance is a flat surface's at normal incidence, and the colour is that of its mirror reflection in daylight. They and ε are means over polarisations. The film is free-standing and has that mean ε, and the sunlight is AM1.5G. The sphere is far smaller than the wavelength, and a value for a range is a mean over photon energy. The dip is the lowest clear local minimum from 390 to 750 nm, and its place is only rough.", "The lowest plasmon is taken as the first energy at which ε₁ rises through zero with an ε₂ under 2, or under 5 if that zero is sharp. The strongest peak of energy loss can lie far higher. Over 8 eV ε₁ often grazes zero, so the plasmon can be many eV wide, and another zero could have counted. Its energy hasn't been tested against measurement."], "structure": {"cell": {"a": 4.74, "b": 6.735, "c": 14.16}, "sites": [["Y", "2a", 0, 0, 0], ["Y", "4i", 0, 0, 0.3323], ["Y", "4j", 0.5, 0, 0.1653], ["Nb", "2d", 0.5, 0, 0.5], ["Ru", "4h", 0, 0.2283, 0.5], ["Ru", "8l", 0, 0.2629, 0.1566]], "relaxed_in": "r²SCAN", "starting_structure": "a guess, made by putting other elements into another crystal's structure, and relaxing or resizing it with learned potentials"}, "values": {"unscreened_plasma_energy_of_free_electrons_eV": 5.4, "least_unscreened_plasma_energy_over_polarisations_eV": 5.14, "polarisation_of_plasmon_and_onset": "along b", "lowest_plasmon_eV": 11.67, "interband_onset_eV": null, "reflectance_percent": {"450 nm": 43, "550 nm": 47, "633 nm": 50, "650 nm": 50}, "permittivity_at_633_nm": {"ε1": 1.6, "ε2": 18}, "dip_in_reflectance": {"wavelength_nm": 470, "reflectance_percent": 42}, "interband_ε2": {"0.5 eV": 39, "0.75 eV": 20, "1 eV": 13, "1.25 eV": 17, "1.5 eV": 16, "2 eV": 17, "3 eV": 16, "5 eV": 10}, "colour_CIELAB": {"L*": 74, "a*": 2, "b*": 5, "C*": 5}, "sunlight_absorbed_by_an_opaque_piece_percent": 43, "daylight_through_a_10_nm_film_percent": 29, "width_of_hyperbolic_range_eV": 0.0, "absorption_of_a_small_sphere_in_water_um2_per_um3": {"400 to 700 nm": 14, "700 to 1350 nm": 7.4}, "mean_interband_ε2_from_800_to_2500_nm": 19}, "ground_state": {"method": "r²SCAN", "program": "dft", "energy_above_hull_meV_per_atom": 24, "magnetic_order": "none"}, "notes_on_the_results": {"notes": ["The free electrons' plasma energy is 5.40 eV (5.1 along a, 5.8 along b and 5.2 along c). The plasmon is given for light polarised along b, where the crystal conducts best. That polarisation's ε₁ first rises through zero at 1.73 eV, but with an ε₂ of 18 that is too damped to count as a plasmon. The lowest zero that is sharp, or has little loss, is the plasmon at 11.67 eV.", "Up to 8 eV, the mean ε₂ of the transitions between bands has local peaks of 18 at 1.9 eV and 19 at 3.7 eV. For light polarised along b, the ε₂ of the transitions between bands is already over 1 at 0.3 eV, the lowest energy that is looked at, so no onset is given. A clear window, in which it stays under 1 just above the plasmon, is looked for only where the plasmon lies under 5 eV.", "At 633 nm, depending on the polarisation, it reflects 47% along a, 52% along b and 52% along c, a contrast of 6 points by the unrounded values.", "The absorption of a small sphere of it in water has no strong, clear peak between 0.5 and 5 eV, but rises to 52 μm² per μm³ by 5 eV. The sphere's plasmon needs ε₁ near −3.5 and a small ε₂.", "From 2.00 eV to 2.25 eV, ε₁ is negative for one polarisation and positive for another, and that is the widest of several such stretches. But to count as hyperbolic it has to be larger in size than ε₂ in both, and no such range is 0.05 eV wide. Within that stretch it comes nearest at 2.16 eV, where ε is 3.0 + 15i along a, −0.59 + 16i along b and 0.82 + 17i along c."]}, "run_times": {"this_property": ["r²SCAN single point with independent-particle optics (12 atoms, 243 k-points, 210 bands, k·p interpolation between the k-points): 3.5 min on 4 vCPUs (AMD EPYC)."]}}